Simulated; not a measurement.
{"formula": "K2Pd3Se4", "space_group": "Fddd", "property": "dielectric response", "method": {"name": "r²SCAN perturbation theory for the field, and r²SCAN+rVV10 finite displacements for the vibrations, at 0 K", "program": "dft", "known_error": "In our tests against measurements, in r²SCAN, electronic permittivities over 5, in transition metals' compounds, were typically 16% too high (12 crystals), and static ones under 20 in those compounds were 13% off (10, mostly measured at room temperature)."}, "notes": ["In our tests on crystals that have gaps under 1.5 eV and no Pb or Bi, the electronic permittivity was up to 40% off.", "The indices and the reflectance, at normal incidence, hold well below the gap and above the vibrations, and the polarisability is by Clausius and Mossotti's relation. A single permittivity is a mean over directions, and the single index and the reflectance follow from the mean electronic permittivity. The principal indices are listed lowest first, and the birefringence is their spread.", "Tensors have x along a and y in the plane of a and b, and a Born tensor is that of the atom at its site's listed position, with a row for each direction of the field. An element's sites are numbered in the structure's order.", "The listed frequencies are harmonic, at Γ and transverse, with each degenerate set given once. Stability away from Γ wasn't calculated."], "caution": "Some of these results are doubtful; see the notes after them.", "values": {"static_permittivity": 11.4, "electronic_permittivity": 7.82, "ionic_permittivity": 3.58, "refractive_index": 2.8, "principal_refractive_indices": [2.633, 2.85, 2.9], "birefringence": 0.267, "reflectance_below_the_gap": 0.224, "electronic_polarisability_Å3_per_formula_unit": 37.0, "static_permittivity_tensor": [[12.3, 0, 0], [0, 11.9, 0], [0, 0, 10.0]], "electronic_permittivity_tensor": [[8.41, 0, 0], [0, 8.12, 0], [0, 0, 6.93]], "born_charges_e": [{"site": "K", "mean": 1.41, "tensor": [[1.51, -0.08, 0], [-0.09, 1.42, 0], [0, 0, 1.31]]}, {"site": "Pd1", "mean": 0.41, "tensor": [[-0.48, 0, 0], [0, 0.86, 0], [0, 0, 0.85]]}, {"site": "Pd2", "mean": 0.45, "tensor": [[0.62, -0.53, 0], [-0.54, -0.09, 0], [0, 0, 0.82]]}, {"site": "Se", "mean": -1.04, "tensor": [[-0.95, -0.01, -0.18], [-0.01, -0.88, 0.07], [-0.27, 0.03, -1.28]]}], "infrared_active_frequencies_cm-1": [74, 75, 77, 84, 86, 87, 96, 113, 114, 125, 144, 146, 171, 183, 196, 218, 234, 234, 255], "permittivity_that_each_adds": [0.02, 0.01, 0.07, 1.1, 0.63, 1.19, 0.23, 0.01, 0.01, 0.01, 0.0, 0.0, 0.03, 0.01, 0.0, 0.14, 0.06, 0.06, 0.0], "other_optical_frequencies_cm-1": [22, 28, 40, 75, 77, 79, 88, 91, 94, 95, 97, 98, 114, 115, 119, 120, 128, 145, 147, 169, 169, 172, 185, 196, 198, 200, 218, 221, 227, 236, 237, 257], "highest_polar_longitudinal_frequency_cm-1": 255}, "structure": {"origin_choice": 2, "cell": {"a": 6.32, "b": 10.888, "c": 25.973}, "sites": [["K", "16g", 0.125, 0.125, 0.5513], ["Pd", "8a", 0.125, 0.125, 0.125], ["Pd", "16g", 0.125, 0.125, 0.3741], ["Se", "32h", 0.1189, 0.2922, 0.0609]], "relaxed_in": "r²SCAN+rVV10", "starting_structure": "a calculated one from the Materials Project"}, "ground_state": {"method": "r²SCAN+rVV10", "program": "dft", "energy_above_hull_meV_per_atom": 0, "magnetic_order": "none"}, "notes_on_the_results": {"notes": ["The least direct gap is only 1.01 eV in r²SCAN+rVV10, whose gaps are usually too narrow, so the electronic permittivity and the figures that grow with it may be too large. In our tests r²SCAN's ε∞ was 7% above measurement in GaAs, but 29% in Cu₂O, whose band edge has d states.", "Of the 3.58 that the ions add to the mean permittivity, 1.19 comes from the vibration at 87 cm⁻¹ (kinetic energy 86% K), 1.10 from that at 84 cm⁻¹ (86% K) and 0.63 from that at 86 cm⁻¹ (61% K, 26% Se and 14% Pd). The polar vibrations' mean frequency, weighted by what each adds and taken over inverse squares, is 89 cm⁻¹.", "The lowest optical vibration's kinetic energy is 49% Pd and 46% Se, and the highest one's 73% Pd and 27% Se.", "The structure's symmetry forbids piezoelectricity.", "The remaining notes are on the crystal's structure and ground state.", "An estimate puts this formula's other structure higher. It rests on a stored DFT result in the DFT code's r²SCAN, shifted by a fit to the scale of the DFT code's r²SCAN+rVV10. Only the shift depends on a structure that a learned potential relaxed.", "At its size, the gap in r²SCAN+rVV10 is typically 20 to 40% too narrow, by our tests, and can be under half the real one."]}, "run_times": {"this_property": ["r²SCAN+rVV10 finite-difference Γ-point phonons with their ground state (18 atoms, 75 k-points): 13 s on one H100 GPU.", "r²SCAN DFPT permittivity and Born charges with their ground state (18 atoms, 75 k-points, further k-points of its own for the field's response): 55 s on 16 vCPUs (Intel Xeon).", "Together these used 15 vCPU-minutes and 13 s of an H100."]}}